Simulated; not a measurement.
{"formula": "Rb3MnCl5", "space_group": "I4/mcm", "property": "magnetic ordering temperature, exchange couplings and magnons", "method": {"name": "r²SCAN+U+rVV10 (U = 1.7 eV on Mn) fit to collinear orders' energies, with a classical Monte Carlo", "program": "The DFT code and UppASD 6.0.2", "known_error": "On oxides and fluorides with a U it was mostly too low, and came within a quarter of the measured ordering temperature for 7 of 9 in our first test but only 1 of 11 in a second, where it gave 0.1 to 2 times the measured one, and it was far too high for a ferromagnetic iodide."}, "notes": ["The couplings are from the energies of collinear orders, with the relaxed crystal held. 10 runs were made, in cells of up to 36 atoms. The k-meshes have 8 to 16 points.", "The magnons are from linear spin-wave theory without anisotropy.", "The Curie–Weiss temperature is much rougher than an ordering temperature, and can have the wrong sign where couplings compete.", "A coupling's neighbours are the number of such pairs that an atom of its first site has, on average.", "With the same couplings, quantum spins S would have mean-field and Curie–Weiss temperatures (S + 1)/S times as large as these classical ones.", "With a U the couplings and magnons may still be too strong. Classical spins order too low, which can hide that in the temperature.", "The remaining notes are on the crystal's structure and ground state.", "In our tests on five chlorides and bromides, the gap in r²SCAN with a U was up to 1.5 eV too narrow.", "r²SCAN+U+rVV10 can choose the wrong magnetic order, or give one to a crystal that really has none."], "structure": {"cell": {"a": 8.614, "c": 14.517}, "sites": [["Rb", "4a", 0, 0, 0.25], ["Rb", "8h", 0.1569, 0.6569, 0], ["Mn", "4b", 0, 0.5, 0.25], ["Cl", "4c", 0, 0, 0], ["Cl", "16l", 0.1521, 0.6521, 0.3493]], "relaxed_in": "r²SCAN+U+rVV10 (U = 1.7 eV on Mn)", "starting_structure": "a calculated one from the Alexandria database"}, "values": {"neel_temperature_K": 1.6, "mean_field_temperature_K": 2.2, "curie_weiss_temperature_K": -2.2, "model_keeps_the_order": true, "magnon_bandwidth_meV": 0.22, "fastest_magnon_speed_km_per_s": 0.13, "mean_spins_with_what_they_induce_μB": {"Mn": 5.0}, "chief_couplings": [{"pair": "Mn–Mn", "distance_Å": 6.09, "neighbours": 4, "spins": "opposed", "J_meV": -0.1}, {"pair": "Mn–Mn", "distance_Å": 7.26, "neighbours": 2, "spins": "opposed", "J_meV": -0.08}]}, "ground_state": {"method": "r²SCAN+U+rVV10", "program": "dft", "energy_above_hull_meV_per_atom": 19, "magnetic_order": "antiferromagnetic"}, "notes_on_the_results": {"notes": ["They are fitted to E = −Σ J e·e over pairs of unit vectors, so a positive J favours parallel spins. There are 3 couplings, out to 8.6 Å, which take in those of longer bonds. Of the couplings, 1 is too small to tell from none, and taken as none. The fit misses the energies by 0.01 meV per spin, where those energies span 0.57 meV per spin.", "All of one atom's couplings add up to: Mn +0.56 meV. In such a sum each counts as positive where it favours this order. In the model, parallel spins lie 0.56 meV per spin above this order, with the structure held.", "In the model this order is stable against every small turn, so no spiral, canting or other order lies lower."]}, "run_times": {"this_property": ["r²SCAN+U+rVV10 single point, 2 runs (18 atoms, 16 k-points, spin-polarised): 13 to 16 s each on 4 vCPUs (Intel Xeon).", "r²SCAN+U+rVV10 single point, 8 runs (36 atoms, spin-polarised): from 6 s (8 k-points) to 18 s (15 k-points) on 16 vCPUs, summing to 1.8 min.", "UppASD, classical Heisenberg Monte Carlo temperature scan with the model's ground state and spin waves (2 spins and 6 couplings per cell, supercells of some thousands of spins): 18 s on 16 vCPUs (Intel Xeon).", "Together these used 35 vCPU-minutes."]}}